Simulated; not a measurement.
{"subject": "A step of wet etching: the Si–O bond of Si(OH)₃–OB(OH)₂, attacked in water by HF with H₃O⁺, with 3 further water molecules", "context": "The cluster is a free molecule that stands for one site of borosilicate glass, with no lattice to hold it. The etchant is met in acidified HF. Clusters and etchants are crossed systematically, so this needn't be a workable etch, and one step's rate isn't a film's etch rate.", "cluster_smiles": "OB(O)[O:2][Si:1](O)(O)O", "etchant_smiles": "[FH:3].[OH3+]", "numbered_atoms": "1 is the centre, 2 leaves it, and 3 or an atom like it attacks. Protons on N, O, S and halogens are free to move, so the names are of the starting forms.", "total_charge": 1, "method": {"search": "A learned potential (OrbMol-v2), with a correction for the solvent that we fitted to DFT, searched at random for the complexes, intermediates and saddles, with protons passing directly or by way of the other molecules. It kept only paths on which the named etchant breaks the named bond, though a water may bind the centre too, and which leave the cluster's other bonds whole. So an attack by another of the molecules, on another bond or on a capping group may be faster. Most of that search ran on a quicker network that we taught to copy the potential, which then refined the lowest. All structures are closed shells, so no path by way of radicals, or of the solid's own electrons and holes, was searched.", "structures_and_vibrations": "B3LYP-D4 in PySCF, in a C-PCM continuum of water with SMD's radii (but at least 2 Å for metals), then converged the lowest candidates, followed each saddle downhill to both its ends by relaxations in short steps, and gave the vibrations, by differences of its forces. Its basis is def2-SVP on H to F, and def2-TZVP on heavier atoms without the main groups' f functions, with diffuse functions on N, chalcogens and halogens. Every structure, vibration and energy here is from DFT or beyond. ", "energies": "Final energies are single points by PySCF, in the def2-TZVPD basis with density fitting, in SMD's continuum of water at 25 °C, with SMD18's radii for Br and I and at least 2 Å for each metal. Elements past Kr have def2's scalar-relativistic core potentials, and there is no other relativity, no spin–orbit coupling and no counterpoise correction. The second continuum is C-PCM, with 1.2 times the van der Waals radii (1.32 Å for H, and at least 2.4 Å for metals) and no surface tensions. The values in a vacuum are on the same structures. There most ions with two or more negative charges don't bind their last electrons, which only the basis holds in. CCSD(T) is a composite estimate of its basis limit in a vacuum, with ωB97M-V's solvation energy added: Hartree–Fock in quadruple zeta, MP2's correlation extrapolated from triple and quadruple zeta (both by PySCF), and Psi4's DLPNO-CCSD(T) less its local MP2 in triple zeta, with its normal cut-offs, but for a tight one on pairs and looser ones on triples. The bases are jun-cc-pV(n+d)Z for H, B to F and Al to Cl, cc-pwCVnZ for the d block, and aug-cc-pwCVnZ less its highest diffuse shell for the heavier p block, with core potentials from Cu on. The d block's outer cores and the heavier p block's d shells are correlated, and other cores are frozen. On 14 small reactions of ours, the local approximation was 0.014 eV (0.6% of their mean size) from canonical CCSD(T) on average, and at most 0.04 eV (3%), and bound every complex a little too weakly.", "charges_and_bond_orders": "Charges, Wiberg's bond orders (both in intrinsic atomic orbitals) and frontier levels are ωB97M-V's in SMD. Atoms are numbered by their lines in that point's own structure, and angles are in degrees.", "free_energies": "A free energy adds to each method's energy the zero-point and thermal terms of a rigid rotor and harmonic oscillator, with Grimme's free-rotor entropy for soft modes, at 1 mol/L. Each state is the lowest arrangement that was found for it, with no symmetry number or entropy of conformers, so values are for one bond. Changes of conformer and of hydrogen bonds, the moves of protons away from an intermediate's centre or within the reactants' and products' complexes, and a metal's uptake of water are all taken to be fast.", "barriers_and_rates": "The barrier is the largest rise in free energy along the path, from the separate reactants, their complex, or any intermediate that is reached before that rise's top. B3LYP-D4, with estimated thermal terms, judges which minima off the path are so reached. But where such a minimum seemed deep enough to raise the barrier, and its way in lay within about 30 kJ/mol of that top, ωB97M-V at 25 °C settles it for all methods. Every method's barrier is along the path that is lowest by ωB97M-V, which needn't be its own lowest. Rates are Eyring's, with no tunnelling or recrossing. The continuum is that of pure water at 25 °C at every temperature, which is a rough stand-in for a hot or concentrated bath, and its own entropy is counted in the energy. Bringing molecules together costs a gas's entropy here, so a barrier from the separate reactants probably grows too fast with temperature, by roughly 15 kJ/mol in 100 K, and these rates give no reliable activation energy."}, "known_errors": "These calculations missed their check against measurements, in every method. On 31 measured rates of molecules in water, ωB97M-V's barriers are 13 kJ/mol (17%) off on average, which is over a hundredfold in rate. It orders 49 of 53 clearly different pairs of molecules' rates rightly, but its differences are about as far off as the measured ones are large. Against 19 etch rates of Si, Ge and their compounds, each taken as one site's barrier, it's 27 kJ/mol (30%) off, and orders only 16 of 21 clear pairs rightly, so it doesn't predict selectivities. Its 22 activation energies are 30 kJ/mol (51%) too low on average. No molecule tested an oxidation, fluoride's attack on Si, or any bond of Si or Ge but Si–O, and nothing tested HfO₂, ZrO₂, a low-k film or any III–V compound but AlN. For Si–O bonds, ωB97M-V's barriers are 13 kJ/mol (19%) too high on average for four methylsiloxanes with H₃O⁺ and OH⁻, but 30 (30%) too low against six etch rates of silica. In our own tests, three new searches in place of the one, with an earlier and less thorough way of following them up, moved 102 barriers by 4 kJ/mol (6%) on average, 13 of them by over 10, and by at most 26. Converging and vibrating the structures again in a triple-zeta basis on every atom moved 21 smaller cases' barriers by 1.2 kJ/mol (1.4%) on average, and by at most 4. The forces leave out the grid's response. Adding it, on a finer grid, moved 34 structures' free energies by 0.3 kJ/mol on average (0.4% of a typical barrier), and by at most 3.", "separate_reactants": {"about": "The zero of every level is the cluster alone at 1 mol/L, and the etchant together with its waters at 1 mol/L, each in the continuum. That leaves out the coming together of HF and H₃O⁺ from a dilute bath, whose free energy is +21 kJ/mol by ωB97M-V at 1 mol/L, from three waters round each.", "cluster": {"centre": "Si5", "centre's_charge": 1.98, "centre's_neighbours": [{"atoms": "Si5–O4", "group": "O(B), which leaves", "length_ang": 1.634, "bond_order": 0.67, "charge": -0.89, "hydrogen_bonds_accepted": 0}, {"atoms": "Si5–O6", "group": "OH", "length_ang": 1.635, "bond_order": 0.75, "charge": -0.91, "hydrogen_bonds_accepted": 0, "angle_from_the_leaving_atom": 105}, {"atoms": "Si5–O7", "group": "OH", "length_ang": 1.631, "bond_order": 0.76, "charge": -0.91, "hydrogen_bonds_accepted": 0, "angle_from_the_leaving_atom": 113}, {"atoms": "Si5–O8", "group": "OH", "length_ang": 1.629, "bond_order": 0.76, "charge": -0.91, "hydrogen_bonds_accepted": 0, "angle_from_the_leaving_atom": 109}], "highest_filled_eV": -11.565, "lowest_empty_eV": 0.49}, "etchant_with_its_waters": {"molecules": "HF + H₃O⁺ + 3 H₂O", "highest_filled_eV": -12.274, "imaginary_modes_counted_as_real_per_cm": ["30i"]}}, "mechanism": "associative: the centre takes a new group, and the bond breaks afterwards", "lowest_path_found": [{"point": "the reactants' complex", "molecules": "BSiH₅O₆ + F⁻ + 2 H₃O⁺ + 2 H₂O", "free_energy_at_25_C_kJ_per_mol": {"ωB97M-V": 22.9, "PBE0-D3(BJ)": 16.5, "r²SCAN-D4": 14.8, "LC-ωPBE-D3(BJ)": 24.3, "ωB97M-V in C-PCM": 26.3}, "energy_without_thermal_terms_by_ωB97M-V_kJ_per_mol": -47.9, "centre": "Si5", "centre's_charge": 1.97, "centre's_neighbours": [{"atoms": "Si5–O4", "group": "O(B), which leaves", "length_ang": 1.631, "bond_order": 0.67, "charge": -0.87, "hydrogen_bonds_accepted": 0}, {"atoms": "Si5–O6", "group": "OH", "length_ang": 1.613, "bond_order": 0.81, "charge": -0.93, "hydrogen_bonds_accepted": 0, "angle_from_the_leaving_atom": 111}, {"atoms": "Si5–O7", "group": "OH", "length_ang": 1.628, "bond_order": 0.77, "charge": -0.9, "hydrogen_bonds_accepted": 0, "angle_from_the_leaving_atom": 114}, {"atoms": "Si5–O8", "group": "OH", "length_ang": 1.656, "bond_order": 0.69, "charge": -0.87, "hydrogen_bonds_accepted": 1, "angle_from_the_leaving_atom": 102}]}, {"point": "saddle 1", "what": "Between the two ends of its descents, Si5–F9 forms, H19 moves from F9 to O11 and H25 moves from O12 to O6.", "unstable_mode_per_cm": "258i", "that_mode_mostly_changes": ["Si5–F9", "F9–H19", "O11–H19"], "free_energy_at_25_C_kJ_per_mol": {"ωB97M-V": 57.1, "PBE0-D3(BJ)": 58.5, "r²SCAN-D4": 53.3, "LC-ωPBE-D3(BJ)": 62.0, "ωB97M-V in C-PCM": 54.6}, "energy_without_thermal_terms_by_ωB97M-V_kJ_per_mol": -7.1, "centre": "Si5", "centre's_charge": 1.95, "centre's_neighbours": [{"atoms": "Si5–O4", "group": "O(B), which leaves", "length_ang": 1.608, "bond_order": 0.7, "charge": -0.86, "hydrogen_bonds_accepted": 0}, {"atoms": "Si5–O6", "group": "OH₂", "length_ang": 1.734, "bond_order": 0.54, "charge": -0.74, "hydrogen_bonds_accepted": 0, "angle_from_the_leaving_atom": 99}, {"atoms": "Si5–O7", "group": "OH", "length_ang": 1.642, "bond_order": 0.74, "charge": -0.88, "hydrogen_bonds_accepted": 1, "angle_from_the_leaving_atom": 117}, {"atoms": "Si5–O8", "group": "OH", "length_ang": 1.628, "bond_order": 0.78, "charge": -0.9, "hydrogen_bonds_accepted": 0, "angle_from_the_leaving_atom": 118}, {"atoms": "Si5–F9", "group": "F", "length_ang": 2.229, "bond_order": 0.2, "charge": -0.59, "hydrogen_bonds_accepted": 1, "angle_from_the_leaving_atom": 85}], "other_changing_bonds": [{"atoms": "O6–H25", "length_ang": 1.068, "bond_order": 0.57}, {"atoms": "F9–H19", "length_ang": 1.199, "bond_order": 0.35}, {"atoms": "O11–H19", "length_ang": 1.153, "bond_order": 0.47}, {"atoms": "O12–H25", "length_ang": 1.415, "bond_order": 0.26}]}, {"point": "intermediate 1", "what": "an adduct", "molecules": "BSiH₆O₆F + H₃O⁺ + 3 H₂O", "free_energy_at_25_C_kJ_per_mol": {"ωB97M-V": 21.3, "PBE0-D3(BJ)": 27.9, "r²SCAN-D4": 22.3, "LC-ωPBE-D3(BJ)": 28.9, "ωB97M-V in C-PCM": 24.4}, "energy_without_thermal_terms_by_ωB97M-V_kJ_per_mol": -59.1, "centre": "Si5", "centre's_charge": 1.94, "centre's_neighbours": [{"atoms": "Si5–O4", "group": "O(B), which leaves", "length_ang": 1.636, "bond_order": 0.66, "charge": -0.85, "hydrogen_bonds_accepted": 0}, {"atoms": "Si5–O6", "group": "OH₂", "length_ang": 1.924, "bond_order": 0.37, "charge": -0.69, "hydrogen_bonds_accepted": 0, "angle_from_the_leaving_atom": 88}, {"atoms": "Si5–O7", "group": "OH", "length_ang": 1.65, "bond_order": 0.75, "charge": -0.91, "hydrogen_bonds_accepted": 0, "angle_from_the_leaving_atom": 123}, {"atoms": "Si5–O8", "group": "OH", "length_ang": 1.667, "bond_order": 0.7, "charge": -0.89, "hydrogen_bonds_accepted": 1, "angle_from_the_leaving_atom": 115}, {"atoms": "Si5–F9", "group": "F", "length_ang": 1.708, "bond_order": 0.5, "charge": -0.61, "hydrogen_bonds_accepted": 1, "angle_from_the_leaving_atom": 93}], "imaginary_modes_counted_as_real_per_cm": ["8i"]}, {"point": "saddle 2", "what": "Between the two ends of its descents, Si5–O4 breaks, H26 moves from O6 to O13 and H27 moves from O12 to O4.", "unstable_mode_per_cm": "577i", "that_mode_mostly_changes": ["O4–H27", "O12–H27"], "free_energy_at_25_C_kJ_per_mol": {"ωB97M-V": 41.2, "PBE0-D3(BJ)": 45.3, "r²SCAN-D4": 36.7, "LC-ωPBE-D3(BJ)": 44.6, "ωB97M-V in C-PCM": 44.5}, "energy_without_thermal_terms_by_ωB97M-V_kJ_per_mol": -24.2, "centre": "Si5", "centre's_charge": 1.95, "centre's_neighbours": [{"atoms": "Si5–O4", "group": "O(B), which leaves", "length_ang": 1.886, "bond_order": 0.41, "charge": -0.77, "hydrogen_bonds_accepted": 1}, {"atoms": "Si5–O6", "group": "OH₂", "length_ang": 1.732, "bond_order": 0.55, "charge": -0.73, "hydrogen_bonds_accepted": 0, "angle_from_the_leaving_atom": 84}, {"atoms": "Si5–O7", "group": "OH", "length_ang": 1.656, "bond_order": 0.74, "charge": -0.91, "hydrogen_bonds_accepted": 0, "angle_from_the_leaving_atom": 89}, {"atoms": "Si5–O8", "group": "OH", "length_ang": 1.642, "bond_order": 0.76, "charge": -0.92, "hydrogen_bonds_accepted": 0, "angle_from_the_leaving_atom": 94}, {"atoms": "Si5–F9", "group": "F", "length_ang": 1.672, "bond_order": 0.53, "charge": -0.64, "hydrogen_bonds_accepted": 0, "angle_from_the_leaving_atom": 171}], "other_changing_bonds": [{"atoms": "O4–H27", "length_ang": 1.23, "bond_order": 0.38}, {"atoms": "O6–H26", "length_ang": 1.047, "bond_order": 0.6}, {"atoms": "O12–H27", "length_ang": 1.19, "bond_order": 0.44}, {"atoms": "O13–H26", "length_ang": 1.465, "bond_order": 0.22}]}, {"point": "the products' complex", "molecules": "SiH₃O₃F + BH₃O₃ + H₃O⁺ + 3 H₂O", "free_energy_at_25_C_kJ_per_mol": {"ωB97M-V": 4.7, "PBE0-D3(BJ)": 3.3, "r²SCAN-D4": 3.4, "LC-ωPBE-D3(BJ)": 12.5, "ωB97M-V in C-PCM": 14.4}, "energy_without_thermal_terms_by_ωB97M-V_kJ_per_mol": -73.7, "centre": "Si5", "centre's_charge": 2.01, "centre's_neighbours": [{"atoms": "Si5–O4", "group": "OH(B), which leaves", "length_ang": 4.852, "bond_order": 0, "charge": -0.72, "hydrogen_bonds_accepted": 2}, {"atoms": "Si5–O6", "group": "OH", "length_ang": 1.638, "bond_order": 0.72, "charge": -0.89, "hydrogen_bonds_accepted": 1}, {"atoms": "Si5–O7", "group": "OH", "length_ang": 1.616, "bond_order": 0.8, "charge": -0.93, "hydrogen_bonds_accepted": 0}, {"atoms": "Si5–O8", "group": "OH", "length_ang": 1.611, "bond_order": 0.78, "charge": -0.91, "hydrogen_bonds_accepted": 1}, {"atoms": "Si5–F9", "group": "F", "length_ang": 1.608, "bond_order": 0.62, "charge": -0.59, "hydrogen_bonds_accepted": 0}]}], "barrier": {"at_25_C_kJ_per_mol": {"ωB97M-V": 57.1, "PBE0-D3(BJ)": 58.5, "r²SCAN-D4": 53.3, "LC-ωPBE-D3(BJ)": 62.0, "ωB97M-V in C-PCM": 54.6}, "range_over_the_methods_kJ_per_mol": 8.7, "that_range_as_percent_of_ωB97M-V's_barrier": 15, "by_ωB97M-V_it_runs": "from the separate reactants to saddle 1", "its_parts_by_ωB97M-V_kJ_per_mol": {"energy_in_a_vacuum": -96.9, "the_continuum": 89.8, "zero_point_energy": 9.9, "thermal_enthalpy": -1.2, "minus_T_times_entropy": 55.4}, "the_same_rise_by_the_structures'_B3LYP-D4_kJ_per_mol": 53.3}, "rates": [{"celsius": 25, "barrier_by_ωB97M-V_kJ_per_mol": 57.1, "log10_of_the_rate_per_second_with_1_mol_per_L_of_etchant_with_its_parts_together": {"ωB97M-V": 2.8, "PBE0-D3(BJ)": 2.6, "r²SCAN-D4": 3.5, "LC-ωPBE-D3(BJ)": 1.9, "ωB97M-V in C-PCM": 3.2}}, {"celsius": 80, "barrier_by_ωB97M-V_kJ_per_mol": 67.6, "log10_of_the_rate_per_second_with_1_mol_per_L_of_etchant_with_its_parts_together": {"ωB97M-V": 2.9, "PBE0-D3(BJ)": 2.7, "r²SCAN-D4": 3.4, "LC-ωPBE-D3(BJ)": 2.1, "ωB97M-V in C-PCM": 3.2}}], "another_path": {"mechanism": "associative: the centre takes a new group, and the bond breaks afterwards", "points": ["the reactants' complex", {"point": "saddle 3", "what": "Between the two ends of its descents, Si5–F9 forms and H24 moves from F9 to O13.", "unstable_mode_per_cm": "208i", "that_mode_mostly_changes": ["Si5–F9", "F9–H24"], "free_energy_at_25_C_kJ_per_mol": {"ωB97M-V": 58.5, "PBE0-D3(BJ)": 61.8, "r²SCAN-D4": 54.0, "LC-ωPBE-D3(BJ)": 65.4, "ωB97M-V in C-PCM": 65.3}, "energy_without_thermal_terms_by_ωB97M-V_kJ_per_mol": -23.7, "centre": "Si5", "centre's_charge": 1.93, "centre's_neighbours": [{"atoms": "Si5–O4", "group": "O(B), which leaves", "length_ang": 1.643, "bond_order": 0.66, "charge": -0.86, "hydrogen_bonds_accepted": 0}, {"atoms": "Si5–O6", "group": "OH", "length_ang": 1.688, "bond_order": 0.64, "charge": -0.89, "hydrogen_bonds_accepted": 2, "angle_from_the_leaving_atom": 97}, {"atoms": "Si5–O7", "group": "OH", "length_ang": 1.668, "bond_order": 0.69, "charge": -0.86, "hydrogen_bonds_accepted": 1, "angle_from_the_leaving_atom": 113}, {"atoms": "Si5–O8", "group": "OH", "length_ang": 1.637, "bond_order": 0.78, "charge": -0.9, "hydrogen_bonds_accepted": 0, "angle_from_the_leaving_atom": 121}, {"atoms": "Si5–F9", "group": "F", "length_ang": 2.16, "bond_order": 0.23, "charge": -0.6, "hydrogen_bonds_accepted": 1, "angle_from_the_leaving_atom": 82}], "other_changing_bonds": [{"atoms": "F9–H24", "length_ang": 1.252, "bond_order": 0.31}, {"atoms": "O13–H24", "length_ang": 1.116, "bond_order": 0.51}]}, {"point": "intermediate 2", "what": "an adduct", "molecules": "BSiH₅O₆F⁻ + 2 H₃O⁺ + 2 H₂O", "free_energy_at_25_C_kJ_per_mol": {"ωB97M-V": 31.2, "PBE0-D3(BJ)": 33.6, "r²SCAN-D4": 27.4, "LC-ωPBE-D3(BJ)": 37.4, "ωB97M-V in C-PCM": 35.7}, "energy_without_thermal_terms_by_ωB97M-V_kJ_per_mol": -57.7, "centre": "Si5", "centre's_charge": 1.93, "centre's_neighbours": [{"atoms": "Si5–O4", "group": "O(B), which leaves", "length_ang": 1.719, "bond_order": 0.54, "charge": -0.88, "hydrogen_bonds_accepted": 0}, {"atoms": "Si5–O6", "group": "OH", "length_ang": 1.703, "bond_order": 0.63, "charge": -0.84, "hydrogen_bonds_accepted": 1, "angle_from_the_leaving_atom": 90}, {"atoms": "Si5–O7", "group": "OH", "length_ang": 1.678, "bond_order": 0.7, "charge": -0.89, "hydrogen_bonds_accepted": 1, "angle_from_the_leaving_atom": 92}, {"atoms": "Si5–O8", "group": "OH", "length_ang": 1.702, "bond_order": 0.63, "charge": -0.84, "hydrogen_bonds_accepted": 1, "angle_from_the_leaving_atom": 89}, {"atoms": "Si5–F9", "group": "F", "length_ang": 1.73, "bond_order": 0.49, "charge": -0.65, "hydrogen_bonds_accepted": 0, "angle_from_the_leaving_atom": 177}], "imaginary_modes_counted_as_real_per_cm": ["12i"]}, {"point": "saddle 4", "what": "Between the two ends of its descents, H23 moves from O11 to O4.", "unstable_mode_per_cm": "516i", "that_mode_mostly_changes": ["O4–H23", "O11–H23"], "free_energy_at_25_C_kJ_per_mol": {"ωB97M-V": 28.9, "PBE0-D3(BJ)": 29.3, "r²SCAN-D4": 22.6, "LC-ωPBE-D3(BJ)": 32.8, "ωB97M-V in C-PCM": 28.8}, "energy_without_thermal_terms_by_ωB97M-V_kJ_per_mol": -45.6, "note": "By ωB97M-V, with the thermal terms, it lies under a neighbouring minimum, and so is no barrier from that side.", "centre": "Si5", "centre's_charge": 1.93, "centre's_neighbours": [{"atoms": "Si5–O4", "group": "O(B), which leaves", "length_ang": 1.852, "bond_order": 0.41, "charge": -0.77, "hydrogen_bonds_accepted": 1}, {"atoms": "Si5–O6", "group": "OH", "length_ang": 1.673, "bond_order": 0.68, "charge": -0.89, "hydrogen_bonds_accepted": 1, "angle_from_the_leaving_atom": 88}, {"atoms": "Si5–O7", "group": "OH", "length_ang": 1.665, "bond_order": 0.71, "charge": -0.91, "hydrogen_bonds_accepted": 0, "angle_from_the_leaving_atom": 87}, {"atoms": "Si5–O8", "group": "OH", "length_ang": 1.677, "bond_order": 0.68, "charge": -0.87, "hydrogen_bonds_accepted": 1, "angle_from_the_leaving_atom": 88}, {"atoms": "Si5–F9", "group": "F", "length_ang": 1.711, "bond_order": 0.51, "charge": -0.65, "hydrogen_bonds_accepted": 0, "angle_from_the_leaving_atom": 179}], "other_changing_bonds": [{"atoms": "O4–H23", "length_ang": 1.223, "bond_order": 0.38}, {"atoms": "O11–H23", "length_ang": 1.193, "bond_order": 0.43}]}, {"point": "intermediate 3", "what": "an adduct", "molecules": "BSiH₆O₆F + H₃O⁺ + 3 H₂O", "free_energy_at_25_C_kJ_per_mol": {"ωB97M-V": 20.8, "PBE0-D3(BJ)": 26.0, "r²SCAN-D4": 20.4, "LC-ωPBE-D3(BJ)": 27.5, "ωB97M-V in C-PCM": 21.8}, "energy_without_thermal_terms_by_ωB97M-V_kJ_per_mol": -59.1, "centre": "Si5", "centre's_charge": 1.95, "centre's_neighbours": [{"atoms": "Si5–O4", "group": "OH(B), which leaves", "length_ang": 1.937, "bond_order": 0.35, "charge": -0.71, "hydrogen_bonds_accepted": 0}, {"atoms": "Si5–O6", "group": "OH", "length_ang": 1.679, "bond_order": 0.66, "charge": -0.85, "hydrogen_bonds_accepted": 1, "angle_from_the_leaving_atom": 85}, {"atoms": "Si5–O7", "group": "OH", "length_ang": 1.662, "bond_order": 0.7, "charge": -0.88, "hydrogen_bonds_accepted": 1, "angle_from_the_leaving_atom": 86}, {"atoms": "Si5–O8", "group": "OH", "length_ang": 1.65, "bond_order": 0.74, "charge": -0.91, "hydrogen_bonds_accepted": 0, "angle_from_the_leaving_atom": 85}, {"atoms": "Si5–F9", "group": "F", "length_ang": 1.685, "bond_order": 0.54, "charge": -0.63, "hydrogen_bonds_accepted": 0, "angle_from_the_leaving_atom": 179}]}, {"point": "saddle 5", "what": "Between the two ends of its descents, Si5–O4 breaks.", "unstable_mode_per_cm": "110i", "that_mode_mostly_changes": ["O4–Si5"], "free_energy_at_25_C_kJ_per_mol": {"ωB97M-V": 26.3, "PBE0-D3(BJ)": 34.7, "r²SCAN-D4": 28.7, "LC-ωPBE-D3(BJ)": 37.2, "ωB97M-V in C-PCM": 31.7}, "energy_without_thermal_terms_by_ωB97M-V_kJ_per_mol": -58.4, "centre": "Si5", "centre's_charge": 1.97, "centre's_neighbours": [{"atoms": "Si5–O4", "group": "OH(B), which leaves", "length_ang": 2.215, "bond_order": 0.22, "charge": -0.71, "hydrogen_bonds_accepted": 0}, {"atoms": "Si5–O6", "group": "OH", "length_ang": 1.656, "bond_order": 0.7, "charge": -0.87, "hydrogen_bonds_accepted": 2, "angle_from_the_leaving_atom": 82}, {"atoms": "Si5–O7", "group": "OH", "length_ang": 1.633, "bond_order": 0.78, "charge": -0.9, "hydrogen_bonds_accepted": 0, "angle_from_the_leaving_atom": 84}, {"atoms": "Si5–O8", "group": "OH", "length_ang": 1.658, "bond_order": 0.7, "charge": -0.86, "hydrogen_bonds_accepted": 1, "angle_from_the_leaving_atom": 80}, {"atoms": "Si5–F9", "group": "F", "length_ang": 1.642, "bond_order": 0.58, "charge": -0.61, "hydrogen_bonds_accepted": 0, "angle_from_the_leaving_atom": 179}]}, "the products' complex"], "barrier_at_25_C_kJ_per_mol": {"ωB97M-V": 58.5, "PBE0-D3(BJ)": 61.8, "r²SCAN-D4": 54.0, "LC-ωPBE-D3(BJ)": 65.4, "ωB97M-V in C-PCM": 65.3}}, "net_reaction": {"about": "That bond's reaction with the neutral reagent, between separate molecules in the continuum with no explicit water, each at 1 mol/L but for water, which is pure. Against eight measured equilibria, ωB97M-V's net reactions are 28 kJ/mol (109%) too favourable for the four in which HF replaces a borate's OH, and 6 (47%) off on average for the rest. Against the NBS tables (Wagman et al., J. Phys. Chem. Ref. Data 11, Suppl. 2, 1982), ωB97M-V in SMD hydrates a lone HF 14 kJ/mol (43%) too weakly, and a water 4 kJ/mol (16%) too strongly, which by itself makes the side with HF too high.", "smiles": "F + OB(O)O[Si](O)(O)O >> OB(O)O + O[Si](O)(O)F", "free_energy_at_25_C_kJ_per_mol": {"ωB97M-V": -44.6, "PBE0-D3(BJ)": -44.4, "r²SCAN-D4": -47.5, "LC-ωPBE-D3(BJ)": -43.7, "CCSD(T)": -44.7, "ωB97M-V in C-PCM": -41.3}, "energy_without_thermal_terms_by_ωB97M-V_kJ_per_mol": -35.8}, "other_saddles_or_held_points": {"about": "These are the structures' own B3LYP-D4 energies, with no thermal terms, above the reactants' complex. None is on the paths above.", "list": [{"between": ["intermediate 3", "an adduct"], "is_a_saddle": true, "energy_kJ_per_mol": 39.3, "changing_bonds_ang": ["O–H 1.14", "O–H 1.28"]}, {"between": ["intermediate 1", "an adduct"], "is_a_saddle": true, "energy_kJ_per_mol": 44.4, "changing_bonds_ang": ["O–H 1.22", "O–H 1.20"]}]}, "starts_in_the_search": 8008, "series": ["Si(OH)₃ bound to a glass's dopant through O, in which what changes is the group that leaves", "Si(OH)₃–OB(OH)₂ with each etchant"], "structures_ang": {"the separate cluster": ["O 2.422 1.452 0.560", "B 1.533 0.458 0.258", "O 1.956 -0.838 0.142", "O 0.203 0.745 0.060", "Si -1.135 -0.137 -0.262", "O -1.400 -1.011 1.094", "O -0.992 -1.056 -1.603", "O -2.360 0.864 -0.652", "H 2.009 2.328 0.617", "H 2.907 -0.954 0.293", "H -2.158 -1.614 1.121", "H -0.351 -1.783 -1.606", "H -2.633 1.546 -0.021"], "the reactants' complex": ["O 2.344 0.117 -1.755", "B 1.136 -0.322 -2.243", "O 0.747 -0.233 -3.548", "O 0.285 -0.880 -1.323", "Si -1.326 -1.101 -1.185", "O -1.665 -2.054 0.071", "O -2.011 -1.845 -2.461", "O -1.878 0.449 -1.006", "F -0.723 -1.370 2.418", "O -0.593 2.022 0.691", "O 1.877 1.173 0.725", "O -1.484 1.136 2.874", "O 1.588 -1.010 2.168", "H 2.941 0.514 -2.408", "H 1.390 0.183 -4.142", "H 2.544 1.802 1.044", "H -1.929 -1.448 -3.341", "H -2.834 0.612 -0.964", "H 0.383 1.740 0.674", "H -0.985 1.700 1.609", "H 1.732 -0.174 1.621", "H -1.072 1.486 -0.011", "H 2.169 0.879 -0.173", "H 1.988 -1.745 1.672", "H -2.448 1.219 2.949", "H -1.331 -1.811 0.974", "H -1.300 0.167 2.785", "H 0.454 -1.204 2.284"], "saddle 1": ["O -1.538 -2.238 -2.381", "B -0.848 -2.050 -1.198", "O -0.894 -3.002 -0.233", "O -0.133 -0.890 -1.096", "Si 0.355 0.508 -0.469", "O 1.420 -0.096 0.760", "O -0.697 1.287 0.523", "O 1.506 1.340 -1.264", "F -0.945 1.449 -2.014", "O 0.667 -2.278 1.941", "O -2.024 0.058 -3.574", "O 2.551 1.461 2.325", "O 0.287 2.857 2.645", "H -2.047 -3.062 -2.430", "H -0.360 -2.792 0.567", "H 1.160 -0.938 1.263", "H -1.419 1.747 0.067", "H 1.193 1.876 -2.009", "H -1.510 0.753 -2.811", "H 1.384 -2.897 2.159", "H 1.798 2.077 2.543", "H 0.185 -2.133 2.772", "H -1.935 -0.874 -3.211", "H -2.975 0.264 -3.611", "H 1.949 0.566 1.409", "H 3.231 2.005 1.896", "H -0.177 2.328 1.959", "H -0.183 2.671 3.473"], "intermediate 1": ["O 1.032 -1.936 -2.125", "B 0.808 -1.556 -0.832", "O 1.674 -1.834 0.211", "O -0.316 -0.879 -0.494", "Si -1.537 0.142 -0.875", "O -0.296 1.082 -2.005", "O -2.436 -0.022 -2.249", "O -1.625 1.530 0.043", "F -2.651 -0.700 0.108", "O -1.540 -1.394 2.566", "O 0.773 1.789 1.477", "O 2.074 1.632 -0.974", "O 0.885 -0.558 2.399", "H 1.855 -2.425 -2.272", "H 2.479 -2.327 -0.005", "H 0.604 1.331 -1.633", "H -3.288 -0.466 -2.125", "H -2.304 1.507 0.736", "H -0.640 1.856 -2.482", "H -2.009 -1.180 1.733", "H -2.063 -0.982 3.272", "H -0.088 -0.873 2.499", "H 1.380 1.795 0.703", "H -0.117 1.825 1.058", "H 2.700 0.897 -1.088", "H 2.522 2.411 -1.343", "H 1.274 -1.098 1.651", "H 0.852 0.431 2.045"], "saddle 2": ["O -1.638 -1.944 1.728", "B -1.329 -1.694 0.417", "O -1.137 -2.653 -0.536", "O -1.213 -0.378 0.018", "Si -1.252 1.292 0.894", "O 0.464 1.249 0.666", "O -2.209 1.875 -0.326", "O -1.859 0.677 2.290", "F -1.084 2.826 1.536", "O 1.711 -1.527 -2.356", "O 2.115 3.049 1.422", "O -0.587 -0.232 -2.315", "O 1.826 -0.829 0.311", "H -1.751 -2.875 1.974", "H -1.236 -3.563 -0.220", "H 2.032 3.264 2.365", "H -2.586 1.224 -0.933", "H -1.952 -0.294 2.344", "H 1.627 -2.474 -2.558", "H -0.446 0.695 -2.575", "H 1.862 -1.107 -0.635", "H 2.414 -1.198 -2.940", "H 2.747 -0.680 0.578", "H 1.991 3.895 0.962", "H 0.296 -0.702 -2.416", "H 1.019 0.381 0.486", "H -0.896 -0.290 -1.167", "H 1.072 2.010 0.988"], "the products' complex": ["O -2.086 -3.209 -1.801", "B -1.494 -2.041 -1.405", "O -2.203 -1.220 -0.591", "O -0.202 -1.681 -1.792", "Si -0.979 2.097 1.150", "O 0.532 2.730 1.098", "O -1.280 1.180 2.446", "O -1.232 1.311 -0.233", "F -2.016 3.318 1.289", "O 2.370 1.254 -0.308", "O 0.348 1.139 -2.292", "O 0.070 -1.184 2.357", "O 1.492 -1.085 0.169", "H -1.543 -3.777 -2.367", "H -1.795 -0.341 -0.410", "H 0.862 3.257 1.842", "H -0.821 0.305 2.495", "H -0.620 1.365 -1.038", "H 0.230 -2.304 -2.398", "H 3.312 1.421 -0.149", "H 1.864 1.890 0.251", "H 0.860 -1.292 -0.583", "H 0.214 0.173 -2.359", "H 1.221 1.229 -1.859", "H -0.547 -1.934 2.299", "H 0.613 -1.360 3.143", "H 1.875 -0.136 0.014", "H 0.956 -1.104 1.032"], "saddle 3": ["O 2.920 -0.056 -0.202", "B 1.818 -0.576 0.416", "O 1.824 -0.772 1.781", "O 0.663 -0.927 -0.228", "Si -0.077 -0.594 -1.656", "O 0.997 0.598 -2.179", "O -1.437 0.356 -1.486", "O 0.034 -1.630 -2.919", "F -1.449 -2.103 -0.943", "O -1.059 1.958 0.591", "O 1.126 2.755 -0.412", "O -0.715 0.100 2.396", "O -1.980 -1.958 1.360", "H 2.731 0.160 -1.133", "H 2.642 -0.486 2.216", "H 1.192 2.060 -1.111", "H -2.260 -0.139 -1.342", "H -0.526 -2.419 -2.860", "H -0.138 2.349 0.299", "H -0.908 1.300 1.351", "H -1.530 -1.155 1.780", "H -1.341 1.399 -0.199", "H 1.909 2.627 0.148", "H -1.730 -2.022 0.274", "H 0.230 -0.186 2.378", "H 0.933 0.891 -3.099", "H -0.928 0.309 3.320", "H -2.942 -1.839 1.458"], "intermediate 2": ["O 2.256 0.311 -2.107", "B 2.304 0.785 -0.802", "O 3.479 1.320 -0.330", "O 1.167 0.688 -0.085", "Si 0.656 0.923 1.539", "O 0.568 -0.765 1.744", "O 2.052 1.770 1.927", "O -0.741 1.694 0.946", "F 0.068 1.135 3.152", "O -3.026 -1.440 0.117", "O -1.919 0.671 -1.053", "O -0.174 -0.838 -2.320", "O -0.482 -2.170 -0.085", "H 3.083 0.386 -2.605", "H 3.325 1.623 0.590", "H 0.252 -1.048 2.616", "H 2.121 2.060 2.848", "H -1.375 1.964 1.628", "H -1.416 1.130 -0.263", "H -3.377 -1.302 1.013", "H -3.702 -1.951 -0.358", "H -0.275 -1.735 -0.978", "H -2.464 -0.063 -0.637", "H -1.234 0.192 -1.624", "H 0.736 -0.456 -2.411", "H -0.404 -1.249 -3.168", "H -1.468 -2.024 0.047", "H -0.010 -1.612 0.657"], "saddle 4": ["O 1.026 -1.989 -0.938", "B 1.138 -1.503 0.352", "O 1.432 -2.339 1.379", "O 0.945 -0.147 0.514", "Si 0.562 0.835 2.037", "O 1.610 -0.159 2.883", "O 1.122 2.161 1.201", "O -1.035 0.350 1.869", "F 0.199 1.759 3.431", "O -1.246 -1.269 -2.085", "O 1.219 1.266 -1.421", "O -0.794 1.078 -3.183", "O -2.558 -0.763 -0.029", "H 1.229 -2.935 -1.014", "H 1.575 -1.806 2.195", "H 1.650 0.013 3.836", "H 1.056 2.993 1.691", "H -1.624 0.698 2.555", "H 1.213 2.136 -0.979", "H -1.821 -1.066 -1.214", "H -1.111 -0.394 -2.566", "H -0.347 -1.563 -1.750", "H 1.041 0.521 -0.506", "H 0.462 1.254 -2.070", "H -0.534 1.097 -4.120", "H -1.523 1.715 -3.098", "H -1.959 -0.372 0.666", "H -2.927 -1.570 0.364"], "intermediate 3": ["O 1.815 0.389 -2.048", "B 1.898 0.855 -0.763", "O 3.079 1.144 -0.172", "O 0.687 1.023 -0.084", "Si 0.330 1.084 1.819", "O 0.523 -0.583 1.771", "O 1.702 2.016 1.927", "O -1.117 1.735 1.368", "F 0.018 1.112 3.474", "O -2.992 -0.924 -0.195", "O -1.341 0.831 -1.584", "O 0.324 -1.959 -2.244", "O -0.683 -2.128 0.075", "H 2.673 0.345 -2.499", "H 2.919 1.540 0.715", "H 0.461 -1.012 2.640", "H 1.971 2.253 2.827", "H -1.726 1.909 2.100", "H -0.156 0.923 -0.691", "H -3.375 -0.577 0.627", "H -3.708 -1.412 -0.635", "H -0.244 -2.071 -0.866", "H -2.009 0.249 -1.156", "H -1.082 0.368 -2.397", "H 0.888 -1.153 -2.267", "H 0.914 -2.699 -2.458", "H -1.608 -1.728 -0.001", "H -0.164 -1.532 0.715"], "saddle 5": ["O 1.771 -0.199 -1.997", "B 1.711 -0.030 -0.634", "O 2.609 -0.630 0.192", "O 0.699 0.765 -0.129", "Si 0.001 1.234 1.920", "O 0.910 -0.104 2.274", "O 0.742 2.666 1.662", "O -1.448 0.925 1.176", "F -0.556 1.578 3.425", "O -1.751 -1.238 -0.312", "O -0.814 1.893 -1.946", "O -0.886 -0.796 -2.703", "O -0.012 -2.527 1.025", "H 2.505 -0.764 -2.282", "H 2.341 -0.511 1.126", "H 1.044 -0.282 3.219", "H 1.218 2.776 0.826", "H -2.237 1.090 1.717", "H 0.116 1.207 -0.825", "H -1.703 -0.358 0.172", "H -1.418 -1.095 -1.270", "H -1.070 -1.839 0.187", "H -1.107 1.090 -2.424", "H -1.620 2.264 -1.553", "H 0.094 -0.745 -2.664", "H -1.109 -1.425 -3.407", "H -0.398 -3.149 1.663", "H 0.365 -1.797 1.562"]}, "run_times": ["search by a learned potential (OrbMol-v2) plus a model of solvation (28 atoms): 634 s on 32 vCPUs (AMD EPYC).", "convergence of saddles, with the descents to their ends, by B3LYP-D4 in C-PCM water, in PySCF, 8 runs (28 atoms): 320 to 1,113 s each on 8 vCPUs (AMD EPYC).", "relaxation of the lowest candidates by B3LYP-D4 in C-PCM water, in PySCF, 7 runs (28 atoms): 50 to 560 s each on 8 vCPUs (AMD EPYC, Intel Xeon).", "vibrations by B3LYP-D4 in C-PCM water, in PySCF, 11 runs (13 to 28 atoms): 165 to 1,199 s each on 16 vCPUs (AMD EPYC, Intel Xeon).", "def2-TZVPD single points in PySCF, in four functionals in SMD water, and in ωB97M-V also in C-PCM and a vacuum, 13 runs (28 atoms): 499 to 936 s each on 8 vCPUs (AMD EPYC, Intel Xeon).", "search by a learned potential (OrbMol-v2) plus a model of solvation, 3 runs (13 to 15 atoms): 172 to 392 s each on 16 vCPUs (AMD EPYC, Intel Xeon).", "relaxation of the lowest candidates by B3LYP-D4 in C-PCM water, in PySCF, 9 runs (2 to 15 atoms): 12 to 233 s each on 4 vCPUs (AMD EPYC, Intel Xeon).", "vibrations by B3LYP-D4 in C-PCM water, in PySCF, 4 runs (2 to 15 atoms): 7 to 311 s each on 4 vCPUs (AMD EPYC).", "search by a learned potential (OrbMol-v2) plus a model of solvation, 3 runs (2 to 8 atoms): 11 to 184 s each on 4 vCPUs (AMD EPYC).", "def2-TZVPD single points in PySCF, in four functionals in SMD water, and in ωB97M-V also in C-PCM and a vacuum, 5 runs (2 to 15 atoms): 11 to 234 s each on 4 vCPUs (AMD EPYC)."]}